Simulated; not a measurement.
{"formula": "Ca13Ir2", "space_group": "P-1", "property": "Mössbauer parameters", "of": {"nucleus": "193Ir"}, "method": {"name": "r²SCAN", "program": "dft", "known_error": "These runs use's own PAW data, which differ from the ground state's."}, "notes": ["Spin–orbit coupling is left out, which can move the gradients at and beside Ir. In our tests it moved some heavy elements' by next to nothing, and Bi's in Bi₂Se₃ by over half."], "structure": {"cell": {"a": 6.871, "b": 8.871, "c": 10.504, "alpha": 65.16, "beta": 83.82, "gamma": 82.57}, "sites": [["Ca", "1a", 0, 0, 0], ["Ca", "2i", 0.0824, 0.8507, 0.694], ["Ca", "2i", 0.1453, 0.697, 0.3824], ["Ca", "2i", 0.2309, 0.538, 0.0773], ["Ca", "2i", 0.305, 0.3803, 0.7688], ["Ca", "2i", 0.3782, 0.2287, 0.4678], ["Ca", "2i", 0.467, 0.0728, 0.1562], ["Ir", "2i", 0.1932, 0.115, 0.7319]], "relaxed_in": "r²SCAN", "starting_structure": "a calculated one from the Alexandria database"}, "values": {"sites": {"Ir": {"isomer_shift_mm_per_s": 3.0, "quadrupole_splitting_mm_per_s": 0.29, "Vzz_1e21_V_per_m2": 1.68, "asymmetry": 0.8, "Vzz_axis": "at 19° to its shortest bond (to Ca)"}}}, "ground_state": {"method": "r²SCAN", "program": "dft", "energy_above_hull_meV_per_atom": 17, "magnetic_order": null}, "notes_on_the_results": {"notes": ["The parameters are for atoms at rest. Velocities are for the γ ray of 73 keV. The splitting has the sign of eQVzz, for the ground level's tabulated quadrupole moment Q of +751 mb (Stone, IAEA, INDC(NDS)-0833, 2021).", "At Ir, a coarser mesh of k-points changes the quadrupole splitting by 0.02 mm/s.", "By Löwdin's projections in the DFT code, Ir's d orbitals hold 8.41 electrons, and dxy + dx²−y² − (dxz + dyz)/2 − dz² is 0.00, with z along the axis of Vzz. These counts move charge from anions to cations, so they compare only between sites with like neighbours, and to about 0.03 electron. A positive imbalance makes Vzz more positive, but uneven p orbitals, which aren't counted, often outweigh it.", "The isomer shift is against Ir metal, from the density at the nucleus by a straight line that is fitted to the measured shifts of 7 sites. So few sites make the known error itself unsure, and five of them are complex ions, which we calculated in salts of our own choice."]}, "run_times": {"this_property": ["r²SCAN single point with electric field gradients (15 atoms, 336 k-points): 2.0 min on 16 vCPUs (Intel Xeon).", "r²SCAN single point with electric field gradients on a coarser k-mesh as a check (15 atoms, 175 k-points): 74 s on 4 vCPUs (Intel Xeon).", "r²SCAN single point (15 atoms, 175 k-points): 33 s on 16 vCPUs (AMD EPYC).", "Together these used 46 vCPU-minutes."]}}